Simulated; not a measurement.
{"formula": "Cu3GaAl2Se6", "space_group": "C2", "property": "large polarons", "method": {"name": "r²SCAN, by Fröhlich's model and Feynman's solution of it, from the band masses, the Born charges and the vibrations at Γ", "program": "dft", "known_error": "In our tests on six simple semiconductors and halides, the electrons' coupling lay within 20% of the value that follows from measurements in five (listed by Devreese, arXiv:cond-mat/0004497) and was half of it in CuCl (whose measured phonon we took from memory), and holes, edges of d or f bands and compounds of Pb, Bi or Po weren't tested."}, "notes": ["Spin–orbit coupling is left out. Where an edge is made of the levels of Se, other than s levels, it can change that carrier's mass severalfold, and the other values change with the mass.", "Masses are in electron masses, at the polar phonons' energy from each band edge, and α is the Fröhlich coupling. The model leaves out short-range forces, which can trap a carrier whatever its α.", "The remaining notes are on the crystal's structure and ground state.", "r²SCAN puts Cu's and Ag's filled d levels too high, so such a compound's gap is typically 0.6 to 1.1 eV too narrow, and can close."], "caution": "Some of these results are doubtful; see the notes after them.", "structure": {"cell": {"a": 7.919, "b": 11.061, "c": 12.521, "beta": 108.43}, "sites": [["Cu", "2a", 0, 0, 0], ["Cu", "2b", 0, 0.2517, 0.5], ["Cu", "4c", 0.1665, 0.5008, 0.3336], ["Cu", "4c", 0.1666, 0.75, 0.8328], ["Ga", "4c", 0.1668, 0.2505, 0.8337], ["Al", "2a", 0, 0.5005, 0], ["Al", "2b", 0, 0.7507, 0.5], ["Al", "4c", 0.1669, 1.0006, 0.3334], ["Se", "4c", 0.0822, 0.6245, 0.1665], ["Se", "4c", 0.0814, 0.8758, 0.6656], ["Se", "4c", 0.0834, 0.3765, 0.6662], ["Se", "4c", 0.0845, 0.1244, 0.1669], ["Se", "4c", 0.25, 0.3762, 0.0013], ["Se", "4c", 0.2495, 0.626, 0.5011]], "relaxed_in": "r²SCAN", "starting_structure": "a guess, made by putting other elements into another crystal's structure, and relaxing or resizing it with learned potentials"}, "values": {"electron_frohlich_coupling": 0.201, "electron_polaron_binding_meV": 7.3, "electron_polaron_mass_m_e": 0.15, "hole_frohlich_coupling": 0.423, "hole_polaron_binding_meV": 15, "hole_polaron_mass_m_e": 0.74, "mean_longitudinal_polar_phonon_meV": 36}, "ground_state": {"method": "r²SCAN", "program": "dft", "energy_above_hull_meV_per_atom": 1, "magnetic_order": "none"}, "notes_on_the_results": {"notes": ["ε∞ is 7.70 and ε₀ is 9.75, and 1/ε∞ − 1/ε₀, as a mean over directions, is 0.0273. The longitudinal polar modes that screen most lie between 24 and 47 meV.", "Electrons, at Γ: the conductivity mass is 0.15, and α uses ⟨√m⟩² = 0.14. Summed over the polar modes, α is 0.20, and with a mean phonon of 36 meV the length √(ħ/2mω) is 27.3 Å. The polaron is bound by 7.3 meV, and its mass is 0.15.", "Holes, at Γ: the conductivity mass is 0.68, and α uses ⟨√m⟩² = 0.64. Summed over the polar modes, α is 0.42, and with a mean phonon of 36 meV the length √(ħ/2mω) is 12.8 Å. The polaron is bound by 15.4 meV, and its mass is 0.74. With the band's anisotropy, the coupling adds to the polaron's mass, to first order, as α = 0.50 would in a round band. By direction and band, the masses run from about 0.19 to 0.95 or more, so one mass stands for them only roughly.", "Each band within 0.12 eV of an edge is calculated out to 0.4 Å⁻¹ from it, and interpolated smoothly between the calculated directions. The conductivity mass is from the carriers' mean squared speed in those bands, by Boltzmann's weights. Their kT is set to two fifths of the phonons' energy, so that a parabolic band's current would be carried at that energy.", "For the coupling and the range of masses, a band is taken as a parabola in each direction, which understates α and the polaron's mass where it flattens further out. Where it doesn't reach the phonons' energy, the parabola is fitted where it comes nearest to that, and is rough. In the coupling, a split-off band counts by its Boltzmann factor at 300 K, or is left out if it's over 0.04 eV away and flat in some direction. A polaron's mass is the conductivity mass times the factor that Feynman's whole solution gives for the ellipsoid that best fits its band.", "With so narrow a calculated gap, ε∞ and a light band's mass can be far off, and the polarons' values with them."]}, "run_times": {"this_property": ["r²SCAN DFPT Γ-point phonons, permittivity and Born charges with their ground state (24 atoms, 45 k-points, 192-point k-mesh for the density and further k-points of its own for the field's response): 12 min on 16 vCPUs (AMD EPYC).", "r²SCAN single point with band energies (24 atoms, 24 k-points, bands at 105 k-points): 65 s on 16 vCPUs (AMD EPYC).", "Together these used 3.4 vCPU-hours."]}}